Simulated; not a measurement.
{"formula": "Na2CdHfO4", "space_group": "P2/m", "property": "Bader charges", "method": {"name": "r²SCAN, with Bader's analysis of the density", "program": "our DFT code", "known_error": "In our tests on over 100 crystals, our DFT code's and VASP's mean charges of an element differed by 0.01 e in the median, and by about 0.3 e at most, in perchlorates, where our DFT code's match a calculation with all the electrons."}, "notes": ["Sites are numbered by element in the order of the structure's list, and are given only where an element's atoms differ by 0.05 e or more.", "A Bader charge is not an oxidation state: in a salt it's usually smaller, and in an alloy it also counts how the atoms share the space.", "Our own script averages the atoms' charges, and gives any maximum of the density on a bond between two like atoms of a non-metal or metalloid to those atoms.", "The values leave out spin–orbit coupling.", "The remaining notes are on the crystal's structure and ground state.", "The gap in r²SCAN is typically 20 to 30% too narrow, by our tests."], "structure": {"cell": {"a": 5.754, "b": 3.225, "c": 5.801, "beta": 110.26}, "sites": [["Na", "1a", 0, 0, 0], ["Na", "1e", 0.5, 0.5, 0], ["Cd", "1f", 0, 0.5, 0.5], ["Hf", "1g", 0.5, 0, 0.5], ["O", "2m", 0.2704, 0, 0.7105], ["O", "2n", 0.2911, 0.5, 0.2847]], "relaxed_in": "r²SCAN", "starting_structure": "a calculated one from the Alexandria database"}, "values": {"mean_charges_e": {"Na": 0.87, "Cd": 1.23, "Hf": 2.65, "O": -1.4}, "charges_of_unlike_sites_e": {"O1": -1.38, "O2": -1.43}, "mean_basin_volumes_Å3": {"Na": 8.1, "Cd": 14.5, "Hf": 10.1, "O": 15.0}}, "ground_state": {"method": "r²SCAN", "program": "our DFT code", "energy_above_hull_meV_per_atom": 52, "magnetic_order": "none"}, "run_times": {"this_property": ["Our DFT code, r²SCAN single point with Bader charges (8 atoms, 384 k-points): 29 s on 4 vCPUs (Intel Xeon)."]}}